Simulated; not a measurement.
{"series": "Wurtzites with 8 B on cation sites, in a cell of 48 formula units, as a film at -2% strain", "what_changes": "the host", "about": "These values are gathered from the members' own records, and the series may have further members that aren't given here. A pair of members is compared in the methods that have both. The methods disagree on it if two put it in opposite orders, each by more than any stated margin, and it's otherwise too close to tell if one is within that margin. Signs are counted likewise. A percentage is null where the mean size is within the margin. Agreement between methods doesn't show that they're right.", "quantities": [{"quantity": "the wurtzite phase's gap, in eV", "methods_and_checks": ["DFT, from structures that the learned potential PET-MAD proposed. Each semilocal functional has its own relaxations, and any other method is a single point on those of r²SCAN+rVV10. A film is a bulk cell, strained from its own composition's stress-free wurtzite phase. The gap counts a defect's level. The nearest checks against measurements follow. The HSE06 gap, against AlScN, AlBN, AlYN and ZnMgO films: 12% off on 13 values (mark 10%); the changes are 39% off; 7 of 8 go the right way. This missed our marks."], "members": [{"member": "AlN", "r²SCAN+rVV10": 5.23, "r²SCAN": 4.73, "PBEsol": 4.48, "LDA": 4.64, "HSE06": 5.98}, {"member": "GaN", "r²SCAN+rVV10": 2.84, "r²SCAN": 2.79, "PBEsol": 2.36, "LDA": 2.59, "HSE06": 3.74}, {"member": "Al0.67Sc0.33N", "r²SCAN+rVV10": 2.53, "r²SCAN": 2.51, "PBEsol": 2.27, "LDA": 2.25, "HSE06": 3.38}], "agreement": {"margin": 0.03, "all methods": {"on_each_member's_sign": {"agree": 3, "disagree": 0}, "on_each_pair's_order": {"agree": 3, "disagree": 0}}, "r²SCAN against r²SCAN+rVV10": {"on_each_member's_sign": {"agree": 3, "disagree": 0}, "on_each_pair's_order": {"agree": 3, "disagree": 0}, "mean_difference": -0.19, "mean_absolute_difference_as_percent_of_the_mean_size": 5.4, "mean_absolute_difference_in_changes_between_members_as_percent_of_their_mean_size": 17.8}, "PBEsol against r²SCAN+rVV10": {"on_each_member's_sign": {"agree": 3, "disagree": 0}, "on_each_pair's_order": {"agree": 3, "disagree": 0}, "mean_difference": -0.497, "mean_absolute_difference_as_percent_of_the_mean_size": 14.1, "mean_absolute_difference_in_changes_between_members_as_percent_of_their_mean_size": 18.1}, "LDA against r²SCAN+rVV10": {"on_each_member's_sign": {"agree": 3, "disagree": 0}, "on_each_pair's_order": {"agree": 3, "disagree": 0}, "mean_difference": -0.373, "mean_absolute_difference_as_percent_of_the_mean_size": 10.6, "mean_absolute_difference_in_changes_between_members_as_percent_of_their_mean_size": 12.6}, "HSE06 against r²SCAN+rVV10": {"on_each_member's_sign": {"agree": 3, "disagree": 0}, "on_each_pair's_order": {"agree": 3, "disagree": 0}, "mean_difference": 0.833, "mean_absolute_difference_as_percent_of_the_mean_size": 23.6, "mean_absolute_difference_in_changes_between_members_as_percent_of_their_mean_size": 5.6}}}, {"quantity": "the barrier to uniform reversal by the layered hexagonal structure, in meV per formula unit", "methods_and_checks": ["DFT, from structures that the learned potential PET-MAD proposed. Each semilocal functional has its own relaxations, and any other method is a single point on those of r²SCAN+rVV10. A film is a bulk cell, strained from its own composition's stress-free wurtzite phase. A barrier is its top over the starting state, so it leaves out the larger climb from any lower structure on the way. Barriers have no measured values. The nearest checks against measurements follow, for r²SCAN+rVV10. The steepest slope of a uniform reversal's energy against its polarisation, in stress-free cells, against alloy films' coercive fields: 4.0 times as large on 9 values (mark 50%). This missed our marks. In clamped AlScN it's 6 times. Films switch by nuclei and moving walls. That slope's relative changes, against those of coercive fields: the changes are 39% off; 12 of 14 go the right way. This met our marks."], "members": [{"member": "AlN", "r²SCAN+rVV10": 441.9, "r²SCAN": 431.1, "PBEsol": 433.9, "LDA": 454.7, "HSE06": 435.6}, {"member": "GaN", "r²SCAN+rVV10": 458.0, "r²SCAN": 426.4, "PBEsol": 448.2, "LDA": 483.4, "HSE06": 429.4}, {"member": "Al0.67Sc0.33N", "r²SCAN+rVV10": 291.6, "r²SCAN": 295.6, "PBEsol": 264.6, "LDA": 266.3, "HSE06": 293.2}], "agreement": {"margin": 2.0, "all methods": {"on_each_member's_sign": {"agree": 3, "disagree": 0}, "on_each_pair's_order": {"agree": 2, "disagree": 1}}, "r²SCAN against r²SCAN+rVV10": {"on_each_member's_sign": {"agree": 3, "disagree": 0}, "on_each_pair's_order": {"agree": 2, "disagree": 1}, "mean_difference": -12.8, "mean_absolute_difference_as_percent_of_the_mean_size": 3.9, "mean_absolute_difference_in_changes_between_members_as_percent_of_their_mean_size": 21.4}, "PBEsol against r²SCAN+rVV10": {"on_each_member's_sign": {"agree": 3, "disagree": 0}, "on_each_pair's_order": {"agree": 3, "disagree": 0}, "mean_difference": -14.9, "mean_absolute_difference_as_percent_of_the_mean_size": 3.8, "mean_absolute_difference_in_changes_between_members_as_percent_of_their_mean_size": 11.4}, "LDA against r²SCAN+rVV10": {"on_each_member's_sign": {"agree": 3, "disagree": 0}, "on_each_pair's_order": {"agree": 3, "disagree": 0}, "mean_difference": 4.3, "mean_absolute_difference_as_percent_of_the_mean_size": 5.3, "mean_absolute_difference_in_changes_between_members_as_percent_of_their_mean_size": 30.5}, "HSE06 against r²SCAN+rVV10": {"on_each_member's_sign": {"agree": 3, "disagree": 0}, "on_each_pair's_order": {"agree": 2, "disagree": 1}, "mean_difference": -11.1, "mean_absolute_difference_as_percent_of_the_mean_size": 3.1, "mean_absolute_difference_in_changes_between_members_as_percent_of_their_mean_size": 18.1}}}, {"quantity": "the barrier on the lowest free path found, in meV per formula unit", "methods_and_checks": ["DFT, from structures that the learned potential PET-MAD proposed. Each semilocal functional has its own relaxations, and any other method is a single point on those of r²SCAN+rVV10. A film is a bulk cell, strained from its own composition's stress-free wurtzite phase. A barrier is its top over the starting state, so it leaves out the larger climb from any lower structure on the way. On a free path the rows of atoms needn't reverse in step, so its barrier depends on the cell's size. The main method is r²SCAN+rVV10. The other methods have only the saddle that is highest in the main one. Barriers have no measured values. The nearest checks against measurements follow, for r²SCAN+rVV10. The steepest slope of a uniform reversal's energy against its polarisation, in stress-free cells, against alloy films' coercive fields: 4.0 times as large on 9 values (mark 50%). This missed our marks. In clamped AlScN it's 6 times. Films switch by nuclei and moving walls. That slope's relative changes, against those of coercive fields: the changes are 39% off; 12 of 14 go the right way. This met our marks."], "members": [{"member": "AlN", "r²SCAN+rVV10": 86.5, "r²SCAN": 82.7, "PBEsol": 84.6, "LDA": 88.7, "HSE06": 82.4}, {"member": "GaN", "r²SCAN+rVV10": 117.6, "r²SCAN": 109.3, "PBEsol": 114.1, "LDA": 123.7, "HSE06": 106.9}, {"member": "Al0.67Sc0.33N", "r²SCAN+rVV10": 55.8, "r²SCAN": 56.3, "PBEsol": 52.9, "LDA": 53.2, "HSE06": 57.8}], "agreement": {"margin": 2.0, "all methods": {"on_each_member's_sign": {"agree": 3, "disagree": 0}, "on_each_pair's_order": {"agree": 3, "disagree": 0}}, "r²SCAN against r²SCAN+rVV10": {"on_each_member's_sign": {"agree": 3, "disagree": 0}, "on_each_pair's_order": {"agree": 3, "disagree": 0}, "mean_difference": -3.87, "mean_absolute_difference_as_percent_of_the_mean_size": 4.8, "mean_absolute_difference_in_changes_between_members_as_percent_of_their_mean_size": 14.2}, "PBEsol against r²SCAN+rVV10": {"on_each_member's_sign": {"agree": 3, "disagree": 0}, "on_each_pair's_order": {"agree": 3, "disagree": 0}, "mean_difference": -2.77, "mean_absolute_difference_as_percent_of_the_mean_size": 3.2, "mean_absolute_difference_in_changes_between_members_as_percent_of_their_mean_size": 2.6}, "LDA against r²SCAN+rVV10": {"on_each_member's_sign": {"agree": 3, "disagree": 0}, "on_each_pair's_order": {"agree": 3, "disagree": 0}, "mean_difference": 1.9, "mean_absolute_difference_as_percent_of_the_mean_size": 4.2, "mean_absolute_difference_in_changes_between_members_as_percent_of_their_mean_size": 14.1}, "HSE06 against r²SCAN+rVV10": {"on_each_member's_sign": {"agree": 3, "disagree": 0}, "on_each_pair's_order": {"agree": 3, "disagree": 0}, "mean_difference": -4.27, "mean_absolute_difference_as_percent_of_the_mean_size": 6.5, "mean_absolute_difference_in_changes_between_members_as_percent_of_their_mean_size": 20.6}}}, {"quantity": "the polarisation that reverses by the layered hexagonal structure, in μC/cm²", "methods_and_checks": ["DFT, from structures that the learned potential PET-MAD proposed. Each semilocal functional has its own relaxations, and any other method is a single point on those of r²SCAN+rVV10. A film is a bulk cell, strained from its own composition's stress-free wurtzite phase. The nearest checks against measurements follow, for r²SCAN+rVV10. The polarisation, against the remanent one of AlScN, AlBN, AlYN, AlGdN, GaScN and ZnMgO films: 7% off on 15 values (mark 10%); the changes are 37% off; 6 of 6 go the right way. This met our marks."], "members": [{"member": "AlN", "r²SCAN+rVV10": 152.3, "r²SCAN": 151.0, "PBEsol": 152.0, "LDA": 154.6}, {"member": "GaN", "r²SCAN+rVV10": 149.4, "r²SCAN": 148.3, "PBEsol": 149.9, "LDA": 153.1}, {"member": "Al0.67Sc0.33N", "r²SCAN+rVV10": 113.2, "r²SCAN": 113.5, "PBEsol": 111.4, "LDA": 112.3}], "agreement": {"margin": 0.3, "all methods": {"on_each_member's_sign": {"agree": 3, "disagree": 0}, "on_each_pair's_order": {"agree": 3, "disagree": 0}}, "r²SCAN against r²SCAN+rVV10": {"on_each_member's_sign": {"agree": 3, "disagree": 0}, "on_each_pair's_order": {"agree": 3, "disagree": 0}, "mean_difference": -0.7, "mean_absolute_difference_as_percent_of_the_mean_size": 0.7, "mean_absolute_difference_in_changes_between_members_as_percent_of_their_mean_size": 4.1}, "PBEsol against r²SCAN+rVV10": {"on_each_member's_sign": {"agree": 3, "disagree": 0}, "on_each_pair's_order": {"agree": 3, "disagree": 0}, "mean_difference": -0.533, "mean_absolute_difference_as_percent_of_the_mean_size": 0.6, "mean_absolute_difference_in_changes_between_members_as_percent_of_their_mean_size": 5.9}, "LDA against r²SCAN+rVV10": {"on_each_member's_sign": {"agree": 3, "disagree": 0}, "on_each_pair's_order": {"agree": 3, "disagree": 0}, "mean_difference": 1.7, "mean_absolute_difference_as_percent_of_the_mean_size": 1.7, "mean_absolute_difference_in_changes_between_members_as_percent_of_their_mean_size": 11.8}}}]}